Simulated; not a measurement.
{"formula": "SrIrAs2", "space_group": "Cmcm", "property": "Mössbauer parameters", "of": {"nucleus": "193Ir"}, "method": {"name": "r²SCAN", "program": "dft", "known_error": "These runs use's own PAW data, which differ from the ground state's."}, "notes": ["Spin–orbit coupling is left out, which can move the gradients at and beside Ir. In our tests it moved some heavy elements' by next to nothing, and Bi's in Bi₂Se₃ by over half."], "values": {"sites": {"Ir": {"isomer_shift_mm_per_s": 0.01, "quadrupole_splitting_mm_per_s": -1.79, "Vzz_1e21_V_per_m2": -11.1, "asymmetry": 0.52, "Vzz_axis": "along b (towards a neighbouring As)"}}}, "structure": {"cell": {"a": 4.457, "b": 16.787, "c": 4.58}, "sites": [["Sr", "4c", 0, 0.1057, 0.25], ["Ir", "4c", 0, 0.313, 0.25], ["As", "4c", 0, 0.4578, 0.25], ["As", "4c", 0, 0.7467, 0.25]], "relaxed_in": "r²SCAN", "starting_structure": "a calculated one from the Alexandria database"}, "ground_state": {"method": "r²SCAN", "program": "dft", "energy_above_hull_meV_per_atom": 52, "magnetic_order": "none"}, "notes_on_the_results": {"notes": ["The parameters are for atoms at rest. Velocities are for the γ ray of 73 keV. The splitting has the sign of eQVzz, for the ground level's tabulated quadrupole moment Q of +751 mb (Stone, IAEA, INDC(NDS)-0833, 2021).", "By Löwdin's projections in the DFT code, Ir's d orbitals hold 8.07 electrons, and dxy + dx²−y² − (dxz + dyz)/2 − dz² is −0.14, with z along the axis of Vzz. These counts move charge from anions to cations, so they compare only between sites with like neighbours, and to about 0.03 electron. A positive imbalance makes Vzz more positive, but uneven p orbitals, which aren't counted, often outweigh it.", "The isomer shift is against Ir metal, from the density at the nucleus by a straight line that is fitted to the measured shifts of 7 sites. So few sites make the known error itself unsure, and five of them are complex ions, which we calculated in salts of our own choice."]}, "run_times": {"this_property": ["r²SCAN single point with electric field gradients (8 atoms, 2,400 k-points): 4.0 min on 4 vCPUs (Intel Xeon).", "r²SCAN single point with electric field gradients on a coarser k-mesh as a check (8 atoms, 1,050 k-points): 70 s on 4 vCPUs (Intel Xeon).", "r²SCAN single point (8 atoms, 540 k-points): 31 s on 4 vCPUs (AMD EPYC).", "Together these used 23 vCPU-minutes."]}}